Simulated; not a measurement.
{"material": "amorphous Zn₅₂Ga₂₄Al₁₇Zr₇ oxide", "nominal_atomic_percent": {"Al": 7.47, "Ga": 10.55, "O": 56.04, "Zn": 22.86, "Zr": 3.08}, "how_its_cells_were_made": "The learned potential PET-MAD-S 1.6 cooled 6 melts of about 100 atoms (starting temperature 3100 to 3600 K) at 67 to 80 K/ps, with its pressure corrected to DFT's, to 45% of their starting temperature, and then to 300 K in a few ps. VASP, in r²SCAN+rVV10 without spin, then relaxed each glass's atoms and volume at 0 K. Springs kept the hot anions from pairing. So fast a quench leaves more disorder than a real glass has, and the composition may really crystallise or unmix.", "cell": "Number 1 of 6. One cell's values scatter about the glass's.", "atoms_in_the_cell": {"Al": 7, "Ga": 11, "O": 56, "Zn": 23, "Zr": 3}, "structure": {"method": "A learned potential's quench, last relaxed in r²SCAN+rVV10 by our DFT code.", "cubic_cell_side_angstrom": 10.64, "positions_angstrom": {"Al": [[10.51, 10.33, 8.76], [8.89, 2.15, 10.17], [7.52, 10.48, 8.79], [0.28, 10.32, 0.97], [9.43, 7.84, 7.91], [8.34, 4.65, 3.79], [1.08, 8.95, 5.93]], "Ga": [[10.29, 6.71, 4.7], [3.64, 6.25, 9.41], [0.74, 0.72, 4.1], [6.64, 6.35, 9.2], [6.27, 5.88, 1.47], [1.52, 5.0, 1.26], [3.36, 0.01, 0.14], [6.36, 9.65, 5.94], [8.09, 5.52, 6.8], [7.43, 2.98, 7.89], [0.76, 3.66, 4.08]], "O": [[2.56, 1.03, 3.85], [7.46, 6.81, 0.22], [8.9, 9.43, 8.77], [10.13, 0.94, 10.43], [3.86, 8.89, 0.29], [5.31, 5.41, 10.6], [7.72, 5.0, 2.19], [5.94, 2.24, 9.22], [0.13, 9.74, 4.68], [7.8, 7.06, 7.94], [8.29, 1.44, 8.64], [9.39, 7.62, 3.46], [5.38, 0.23, 4.82], [0.17, 2.19, 5.03], [8.05, 9.63, 5.34], [6.51, 2.16, 6.51], [7.76, 2.16, 0.82], [3.48, 2.12, 6.79], [9.23, 3.83, 9.9], [0.96, 4.34, 7.46], [8.85, 3.79, 7.0], [4.53, 0.93, 1.39], [5.38, 8.17, 5.64], [5.15, 6.21, 2.87], [1.29, 8.96, 1.89], [4.09, 8.98, 3.14], [10.54, 5.87, 1.1], [3.68, 4.64, 8.6], [2.18, 6.18, 2.69], [2.48, 6.56, 0.18], [0.88, 9.56, 10.0], [2.59, 7.19, 8.05], [0.16, 9.02, 7.41], [6.94, 8.72, 2.61], [2.27, 4.06, 5.0], [10.28, 0.62, 2.58], [1.87, 0.86, 0.77], [1.33, 7.25, 5.35], [3.75, 0.2, 8.98], [0.67, 1.22, 8.11], [5.11, 3.16, 4.03], [1.49, 3.43, 2.4], [8.23, 2.92, 3.91], [6.62, 10.08, 10.28], [10.08, 4.97, 4.08], [10.5, 6.74, 8.89], [9.39, 9.27, 1.29], [4.1, 5.67, 5.8], [7.34, 5.39, 5.06], [9.62, 6.67, 6.4], [5.1, 7.34, 8.76], [2.56, 9.81, 6.19], [6.17, 10.21, 7.68], [1.51, 3.91, 10.38], [7.37, 0.55, 3.13], [6.72, 4.75, 8.16]], "Zn": [[3.59, 10.08, 4.63], [5.45, 5.05, 4.6], [5.01, 9.23, 9.22], [0.17, 4.79, 9.23], [10.37, 7.62, 1.72], [2.89, 4.08, 6.99], [2.78, 5.89, 4.46], [8.86, 5.14, 0.62], [5.7, 7.79, 3.8], [1.06, 6.26, 7.19], [8.73, 1.8, 2.39], [5.02, 1.36, 7.71], [5.12, 3.86, 9.43], [5.62, 10.27, 2.58], [10.54, 2.8, 6.9], [2.43, 0.62, 7.49], [1.36, 7.8, 9.57], [4.22, 7.27, 6.88], [3.48, 2.49, 4.89], [2.76, 1.95, 2.13], [6.11, 1.35, 0.34], [1.12, 2.12, 10.01], [7.63, 8.74, 0.69]], "Zr": [[2.93, 7.91, 1.85], [8.79, 9.59, 3.51], [6.57, 1.94, 4.56]]}}, "density": {"method": "The volume that VASP's r²SCAN+rVV10 gave after the learned potential's quench.", "known_error": "It was 4% from the measured density (root mean square) in 45 oxide glasses and dense films.", "g_per_cm3": 5.0}, "thermal_conductivity": {"method": "Calculated by the harmonic theory of Allen and Feldman, in r²SCAN+rVV10 without spin, by our plane-wave PAW DFT code. That relaxed the cell's atoms again at its volume, to 0.003 eV/Å, and found its force constants by perturbation theory, at 500 eV and Γ. They were interpolated to 4×4×4 wavevectors, with the long-ranged forces of the Born charges. A mode's diffusivity sums its couplings to the others by the heat flux, and we gave that sum's delta function a Gaussian's standard deviation of 1.1 meV, which is four spacings of the lower half of the modes. The modes have Bose–Einstein statistics, and the structure is frozen at every temperature. Anharmonicity, the long free paths of sound waves, any electrons' heat and a film's interfaces are left out.", "known_error": "It usually reads low, and it failed its check on films. For about 55 bulk oxide glasses at room temperature, it gave a median 0.8 of the measured value, and 0.65 to 1.1 for eight in ten. About a quarter of those were measured as diffusivities, which we multiplied by our own heat capacities. For 19 oxide and nitride films the median was 0.8 too, but that range was 0.5 to 1.6, and it predicted the changes between one laboratory's films no better than assuming none. In–Zn and In–Ga–Zn oxides read 0.45 to 0.75, and no oxide of Hf or Zr could be checked. Other temperatures are nearly unchecked, and the cold values can be much lower still, as Si₃N₄'s was at 100 K.", "at_300_k_w_per_m_k": 0.829, "along_x_y_and_z_at_300_k_w_per_m_k": [0.82, 0.833, 0.835], "by_temperature_w_per_m_k": {"100 K": 0.459, "150 K": 0.607, "200 K": 0.709, "250 K": 0.779, "300 K": 0.829, "400 K": 0.89, "500 K": 0.924, "600 K": 0.944}}, "dielectric_response": {"method": "Perturbation theory in r²SCAN+rVV10 by our DFT code, on a shifted 2×2×2 mesh, with the ions' part from the harmonic modes at Γ. One soft mode can dominate that part in a cell.", "known_error": "These weren't themselves checked against measurements. In 356 oxide cells both constants were a median 2% above those of a method in VASP, whose static constant erred by about 25% against measured oxides. That one was 1.6 to 1.8 times too high for five of nine films with much La or Zr, and only 0.4 to 0.6 of the four highest measured constants, those of Nb₂O₅, SrTa₂O₆, LaLuO₃ and a bismuth borate.", "electronic_dielectric_constant": 3.68, "static_dielectric_constant": 11.4, "mean_born_charges_e": {"Al": 2.85, "Ga": 2.86, "O": -2.02, "Zn": 2.08, "Zr": 4.63}}, "run_times": ["r²SCAN+rVV10 relaxation, perturbation theory with a field and Allen–Feldman sums in our DFT code (100 atoms): 569 s on 16 vCPUs (AMD EPYC)."]}